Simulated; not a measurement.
{"formula": "CaRu3B2", "space_group": "P6/mmm", "property": "optical response and colour of a metal", "method": {"name": "r²SCAN", "program": "dft", "known_error": "In our tests on 21 metals, its reflectance near 633 nm missed the measured one by 4 percentage points in the median, but by 19 to 28 in copper, TiN and AuAl₂, and in an earlier test by 38 in VN."}, "notes": ["The spectrum is that of independent particles, without local fields or spin–orbit coupling. The free electrons' damping isn't calculated, but taken as 0.1 eV. The transitions between bands are smeared by 0.1 eV, and their lifetimes, which would smooth peaks and dips, are left out.", "A reflectance is a flat surface's at normal incidence, and the colour is that of its mirror reflection in daylight. They and ε are means over polarisations. The film is free-standing and has that mean ε, and the sunlight is AM1.5G. The sphere is far smaller than the wavelength, and a value for a range is a mean over photon energy. The dip is the lowest clear local minimum from 390 to 750 nm, and its place is only rough.", "These are the figures of the magnetic order that is given, and can change much with that order. The plasma energy and colour can be far off if the moments are false.", "The lowest plasmon is taken as the first energy at which ε₁ rises through zero with an ε₂ under 2, or under 5 if that zero is sharp. The strongest peak of energy loss can lie far higher. Over 8 eV ε₁ often grazes zero, so the plasmon can be many eV wide, and another zero could have counted. Its energy hasn't been tested against measurement."], "caution": "The crystal's structure or ground state is in some doubt; see the notes after the results.", "structure": {"cell": {"a": 5.583, "c": 2.929}, "sites": [["Ca", "1a", 0, 0, 0], ["Ru", "3g", 0.5, 0, 0.5], ["B", "2c", "1/3", "2/3", 0]], "relaxed_in": "r²SCAN", "starting_structure": "a calculated one, made by putting other elements into a structure from the Materials Project or the Crystallography Open Database and relaxing it with the learned potential PET-OMat"}, "values": {"unscreened_plasma_energy_of_free_electrons_eV": 4.69, "least_unscreened_plasma_energy_over_polarisations_eV": 3.75, "polarisation_of_plasmon_and_onset": "along c", "lowest_plasmon_eV": 10.19, "interband_onset_eV": null, "reflectance_percent": {"450 nm": 36, "550 nm": 47, "633 nm": 48, "650 nm": 50}, "permittivity_at_633_nm": {"ε1": -3.2, "ε2": 9.2}, "dip_in_reflectance": {"wavelength_nm": 420, "reflectance_percent": 36}, "interband_ε2": {"0.5 eV": 55, "0.75 eV": 50, "1 eV": 49, "1.25 eV": 37, "1.5 eV": 16, "2 eV": 9.1, "3 eV": 9.7, "5 eV": 7.7}, "plasmonic_quality_−ε1/ε2_at_633_nm": 0.35, "colour_CIELAB": {"L*": 74, "a*": 1, "b*": 11, "C*": 11}, "sunlight_absorbed_by_an_opaque_piece_percent": 39, "daylight_through_a_10_nm_film_percent": 40, "width_of_hyperbolic_range_eV": 0.0, "absorption_of_a_small_sphere_in_water_um2_per_um3": {"400 to 700 nm": 21, "700 to 1350 nm": 5.1}, "mean_interband_ε2_from_800_to_2500_nm": 41}, "ground_state": {"method": "r²SCAN", "program": "dft", "energy_above_hull_meV_per_atom": 59, "magnetic_order": "ferromagnetic", "kind_of_order_is_decided_in_this_method": false}, "notes_on_the_results": {"notes": ["The free electrons' plasma energy is 4.69 eV (3.8 across c and 6.2 along c). The plasmon is given for light polarised along c, where the crystal conducts best. That polarisation's ε₁ first rises through zero at 1.89 eV, but with an ε₂ of 5.2 that is too damped to count as a plasmon. The lowest zero that is sharp, or has little loss, is the plasmon at 10.19 eV.", "Up to 8 eV, the mean ε₂ of the transitions between bands has a local peak of 12 at 4.2 eV. For light polarised along c, the ε₂ of the transitions between bands is already over 1 at 0.3 eV, the lowest energy that is looked at, so no onset is given. A clear window, in which it stays under 1 just above the plasmon, is looked for only where the plasmon lies under 5 eV.", "At 633 nm, by axis, ε is −6.3 + 11i across c and 3.0 + 5.9i along c. Depending on the polarisation, it reflects 59% across c and 27% along c, a contrast of 32 points.", "Between 0.5 and 5 eV, a small sphere of it in water absorbs with its most prominent peak at 2.30 eV, where its cross-section for each volume is 25 μm² per μm³ and ε is −1.8 + 7.3i for the polarisation that absorbs most. By 5 eV that cross-section has risen further, to 62. The sphere's plasmon needs ε₁ near −3.5 and a small ε₂.", "From 1.89 eV to 2.62 eV, ε₁ is negative for one polarisation and positive for another, and that is the widest of several such stretches. But to count as hyperbolic it has to be larger in size than ε₂ in both, and no such range is 0.05 eV wide. Within that stretch it comes nearest at 1.97 eV, where ε is −6.2 + 11i across c and 3.4 + 6.1i along c.", "The remaining notes are on the crystal's structure and ground state.", "The magnetic order is undecided, since the lowest states are too close to rank with confidence. DFT often gives a metal weak moments that the real one lacks, so this one's may not be real.", "The ground state leaves out spin–orbit coupling, which is strong on Ru, and can change or remove the moments, and with them the order and any gap."]}, "run_times": {"this_property": ["r²SCAN single point with independent-particle optics (6 atoms, 1,700 k-points, 80 bands, k·p interpolation between the k-points, spin-polarised): 2.0 min on 4 vCPUs (AMD EPYC)."]}}